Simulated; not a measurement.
{"formula": "ZnMoO4", "space_group": "P-1", "property": "the electronic and static permittivities, Born charges and optical vibrations at Γ", "method": {"name": "the dielectric response, starting from the crystal as relaxed in PBE+D3", "program": "our DFT code", "run_in": "PBE+D3", "as_run": ["Our DFT code calculated the response to a field and the vibrations at Γ by perturbation theory in PBE+D3, for the relaxed crystal."], "by_quantity": ["birefringence: PBE+D3, of the electrons alone, at long wavelengths; in size", "refractive index: PBE+D3, of the electrons alone, at long wavelengths"], "in_general": "Perturbation theory gives the electronic permittivity and, except in most magnets, the Born charges. Where it can't take the ground state's functional, another stands in. Harmonic vibrations give the ions' part. Against measurements, r²SCAN's electronic permittivity was typically 5% off (HSE06's 2%), at worst 31% high or 66% low, and the top frequency 3%. Across 120 crystals, r²SCAN's static permittivity was typically 4% off below 20, and 21% above. Our DFT code gives the electrons' response and force constants. A repeat uses VASP. Our own scripts take slopes where runs give only forces or Berry phases, impose symmetry and sum rules, find the modes, and apply Gonze and Lee's formulas."}, "notes": ["Our DFT code calculated the response to a field and the vibrations at Γ by perturbation theory in PBE+D3, for the relaxed crystal."], "caution": "Some of these results are doubtful; see the notes after them.", "structure": {"cell": {"a": 6.986, "b": 8.396, "c": 9.692, "alpha": 96.81, "beta": 106.78, "gamma": 101.65}, "sites": [["Zn", "2i", 0.0306, 0.1119, 0.2865], ["Zn", "2i", 0.2546, 0.6953, 0.9106], ["Zn", "2i", 0.4664, 0.3066, 0.5127], ["Mo", "2i", 0.0232, 0.2968, 0.627], ["Mo", "2i", 0.2979, 0.3974, 0.1585], ["Mo", "2i", 0.4945, 0.009, 0.2436], ["O", "2i", 0.0248, 0.1259, 0.719], ["O", "2i", 0.0489, 0.2652, 0.1415], ["O", "2i", 0.1407, 0.2714, 0.4836], ["O", "2i", 0.1537, 0.4819, 0.7537], ["O", "2i", 0.2338, 0.7007, 0.4584], ["O", "2i", 0.2483, 0.5638, 0.0747], ["O", "2i", 0.2658, 0.8661, 0.7619], ["O", "2i", 0.3384, 0.9067, 0.0687], ["O", "2i", 0.3512, 0.134, 0.3201], ["O", "2i", 0.4375, 0.2927, 0.0707], ["O", "2i", 0.4466, 0.4751, 0.3491], ["O", "2i", 0.4481, 0.1382, 0.6487]], "relaxed_in": "PBE+D3", "starting_structure": "a measured one from the Crystallography Open Database"}, "values": {"electronic_permittivity": 3.74, "static_permittivity": 9.1, "refractive_index": 1.935, "birefringence": 0.07, "lowest_optical_vibration_at_Γ_in_cm⁻¹": 50, "highest_vibration_at_Γ_without_the_longitudinal_shift_in_cm⁻¹": 971, "highest_vibration_at_Γ_with_the_longitudinal_shift_in_cm⁻¹": 980}, "notes_on_the_results": {"notes": ["Electronic permittivity ε∞, with the ions held: principal values of 3.60, 3.76 and 3.87, with a mean of 3.74. Well below the gap and above the vibrations, the mean gives a refractive index of 1.935, and the birefringence is 0.070.", "Born charges in e, as means over directions, with their range over an element's sites: Zn +2.63 to +3.14, Mo +3.64 to +4.00, O −1.99 to −1.43.", "Static permittivity, with the ions free and the cell held: principal values of 7.87, 9.23 and 10.2, with a mean of 9.09. Of the 5.35 that the ions add to the mean, 0.87 comes from the vibration at 148 cm⁻¹ (kinetic energy 46% Zn, 43% O and 11% Mo). The lowest vibration that adds 0.1 or more is at 122 cm⁻¹ (43% Zn, 39% O and 18% Mo), and adds 0.28. The polar vibrations' mean frequency, weighted by what each adds and taken over inverse squares, is 178 cm⁻¹. That leaves out those under 91 cm⁻¹, which together add only 0.09.", "Optical vibrations at Γ, without the longitudinal shift, run from 50 to 971 cm⁻¹, and number 105. The lowest one's kinetic energy is 38% Mo, 38% O and 24% Zn, and the highest one's 89% O and 11% Mo. With the field that a long polar wave brings, the highest frequency in any direction is 980 cm⁻¹."], "on_the_method": {"caveats": ["D3's coefficients change steeply with this crystal's size, which may have given it a false cell, energy, modulus or magnetic order."]}}, "run_times": {"this_calculation": ["Our DFT code, PBE+D3 DFPT Γ-point phonons, permittivity and Born charges with their ground state (36 atoms, 24 k-points): 39 min on 16 vCPUs (AMD EPYC)."]}}